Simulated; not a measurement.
{"formula": "Nb3Al2C", "space_group": "P4_132", "property": "surface energy and work function", "of": {"face": "(1 1 1)", "terminations": ["Nb3C3, with 3 Nb at 0.66 Å beneath it as cut", "3 Nb, with 3 Al at 0.59 Å beneath it as cut"]}, "method": {"name": "r²SCAN on a slab", "program": "dft", "known_error": "In our r²SCAN tests, work functions were 0.2 eV too low on average and up to 0.7 (37 faces of 16 crystals), and five elements' mean surface energies within 21% of measurement; compounds' are untested."}, "notes": ["The surface stress is rough: in our test on one face of a metal, it went from 0.8 to 1.9 N/m with the mesh and the thickness.", "The cut breaks 31.0 Nb–Al (2.92 to 3.03 Å), 13.8 Nb–Nb (3.00 Å), 6.9 Nb–C (2.22 Å) and 3.4 Al–Al (2.62 Å) bonds per nm², for the two new faces together.", "The slab's two sides differ, so its energy and stress are their means, and any pair of numbers is in the order of the terminations.", "The slab is bare and stoichiometric. A learned potential (PET-OMat) chose its cut and starting positions, from which r²SCAN relaxed it, with its middle held. A reconstruction may have been missed, and no other thickness was tried."], "values": {"mean_surface_energy_J_per_m2": 2.49, "work_function_eV": [4.05, 3.87], "mean_tensile_surface_stress_averaged_over_directions_N_per_m": 1.1, "outer_atoms_move_out_from_slab_middle_A": [{"C": -0.16, "Nb": -0.1}, {"Nb": -0.2}]}, "structure": {"cell": {"a": 7.095}, "sites": [["Nb", "12d", 0.125, 0.2055, 0.4555], ["Al", "8c", 0.0707, 0.0707, 0.0707], ["C", "4a", 0.375, 0.375, 0.375]], "relaxed_in": "r²SCAN", "starting_structure": "a calculated one from the Materials Project", "slab": {"atoms": 72, "thickness_A": 12.3, "surface_cell": {"a": 10.03, "b": 10.03, "gamma": 60.0}}}, "ground_state": {"method": "r²SCAN", "program": "dft", "energy_above_hull_meV_per_atom": 0, "magnetic_order": "none"}, "notes_on_the_results": {"notes": ["Another cut of this face gives 2.49 J/m², as the mean of its two sides."]}, "run_times": {"this_property": ["The learned potential PET-OMat, first guess at the structure, which DFT may not use (24 atoms): 9 s on 4 vCPUs (AMD EPYC).", "The learned potential PET-OMat, screening and relaxations of candidate slabs, 4 runs: from 45 s (at most 112 atoms, 1 face) to 2.1 min (at most 200 atoms, 3 faces) on 16 vCPUs, summing to 6.1 min.", "r²SCAN relaxation in a fixed cell, 5 runs (cell with vacuum): from 4.9 min (72 atoms, 16 k-points, 6 steps) to 50 min (96 atoms, 16 k-points, 7 steps) on 16 vCPUs (AMD EPYC), summing to 89 min.", "r²SCAN single point, 9 runs: from 58 s (24 atoms, 576 k-points) to 15 min (96 atoms, 36 k-points, cell with vacuum) on 16 vCPUs, summing to 31 min.", "Together these used 34 vCPU-hours.", "These runs were for 5 cuts of its faces together."]}}